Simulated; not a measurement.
{"formula": "MgNi2Sn", "space_group": "Fm-3m", "property": "dilute substitutional solute", "of": {"solute": "Pd"}, "method": {"name": "r²SCAN supercell, relaxed in a fixed cell and corrected for its strain", "program": "dft", "known_error": "In pure non-magnetic metals, plain r²SCAN missed 22 measured heats of solution by 0.13 eV on average and up to 0.5, 32 changes of volume by 0.6 Å³ and up to 3.8, with transition metals' the worst, and 18 bindings with a vacancy by 0.07 eV and up to 0.2, and all three heats at saturation were 0.3 to 0.7 eV too high; no compound was checked."}, "notes": ["One atom of Pd took the place of one of Ni or Mg or Sn in a supercell of 64 atoms that repeats every 10.6 Å, and the atoms were relaxed in the fixed cell. Each of three unlike sites was calculated.", "The values leave out spin–orbit coupling."], "structure": {"cell": {"a": 6.11}, "sites": [["Mg", "4a", 0, 0, 0], ["Ni", "8c", 0.25, 0.25, 0.25], ["Sn", "4b", 0.5, 0.5, 0.5]], "relaxed_in": "r²SCAN", "starting_structure": "a measured one from the Crystallography Open Database"}, "values": {"replaces": "Ni", "heat_of_solution_from_its_element_eV": -0.73, "chemical_potential_of_the_replaced_atom_for_that_heat_from_its_element_eV": -0.03, "heat_of_solution_at_saturation_eV": 0.27, "change_of_volume_Å3_per_solute_atom": 5.5}, "ground_state": {"method": "r²SCAN", "program": "dft", "energy_above_hull_meV_per_atom": 14, "magnetic_order": "none"}, "notes_on_the_results": {"notes": ["Its heat of solution on Ni is −0.73 eV, counted from fcc Pd (space group Fm-3m, ferromagnetic in r²SCAN, unlike the real metal; the moments lower that metal by about 10 meV per Pd atom), so dissolving it gives off heat. That is for the growth of the host that favours the solute most, with a chemical potential, counted from the element at 0 K, of −0.03 eV for Ni, in equilibrium with solid MgNi₂ from the Materials Project, solid Ni₃Sn₂ from the Materials Project and solid Mg₂Ni₃Sn₂ from OQMD. The heat would be −0.15 eV on Mg and 0.15 eV on Sn, in the growth that favours each. At saturation the heat on Ni is 0.27 eV, with chemical potentials, counted from the elements at 0 K, of −1.00 eV for Pd and −0.03 eV for Ni, in equilibrium with solid MgNi₂ from the Materials Project, solid Ni₃Sn₂ from the Materials Project, solid Mg₂Ni₃Sn₂ from OQMD and solid MgPd from the Materials Project. That heat depends on how stable solid Mg₂Ni₃Sn₂ really is, for which only a predicted structure was used. The higher the heat at saturation, the less dissolves.", "With the Pd on Ni, relaxing moves the nearest atoms: 4 Mg by 0.02 Å outwards; 4 Sn by 0.07 Å outwards; 6 Ni by under 0.01 Å. The Pd stays on the site, and as nearest neighbours has 4 Mg at 2.66 Å, 4 Sn at 2.72 Å and 6 Ni at 3.06 Å. By the cell's stress and the host's bulk modulus, each atom of Pd would swell the crystal by 5.5 Å³, or 38% of a mean atom's volume. The Pd has next to no moment.", "On Mg the Pd would change the volume by −2.8 Å³, and has 8 Ni at 2.69 Å and 6 Sn at 3.00 Å. On Sn it would change the volume by −4.6 Å³, and has 8 Ni at 2.70 Å and 6 Mg at 2.93 Å.", "No site between the atoms was calculated. Each cell was relaxed again after the Pd had been pushed 0.3 Å off its place, so that no symmetry could hold it. That gained no more than 0.02 eV. A lower form may still have been missed. Zero-point motion and the entropy of vibrations are left out."]}, "run_times": {"this_property": ["Choice of a supercell: 4 s on 16 vCPUs (Intel Xeon).", "r²SCAN single point, 3 runs (4 atoms, 3,456 k-points): 8 to 9 s each on 4 vCPUs (AMD EPYC), summing to 25 s.", "r²SCAN single point, 6 runs (64 atoms): from 21 s (3×3×3 k-mesh, spin-polarised) to 1.9 min (6×6×6 k-mesh) on 16 vCPUs (AMD EPYC), summing to 6.0 min.", "r²SCAN relaxation in a fixed cell, 9 runs (64 atoms, 3×3×3 k-mesh): from 17 s (4 steps) to 2.1 min (5 steps) on 16 vCPUs (AMD EPYC), summing to 8.4 min.", "Together these used 3.9 vCPU-hours.", "Its runs, timed or not, include those on the perfect crystal, but not any shared ones behind its elements' energies and its competing phases."]}}